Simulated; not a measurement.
{"formula": "SrNi2In3", "space_group": "Cmcm", "property": "optical response and colour of a metal", "method": {"name": "r²SCAN", "program": "dft", "known_error": "In our tests on 21 metals, its reflectance near 633 nm missed the measured one by 4 percentage points in the median, but by 19 to 28 in copper, TiN and AuAl₂, and in an earlier test by 38 in VN."}, "notes": ["The spectrum is that of independent particles, without local fields or spin–orbit coupling. The free electrons' damping isn't calculated, but taken as 0.1 eV. The transitions between bands are smeared by 0.1 eV, and their lifetimes, which would smooth peaks and dips, are left out.", "A reflectance is a flat surface's at normal incidence, and the colour is that of its mirror reflection in daylight. They and ε are means over polarisations. The film is free-standing and has that mean ε, and the sunlight is AM1.5G. The sphere is far smaller than the wavelength, and a value for a range is a mean over photon energy. The dip is the lowest clear local minimum from 390 to 750 nm, and its place is only rough.", "The lowest plasmon is taken as the first energy at which ε₁ rises through zero with an ε₂ under 2, or under 5 if that zero is sharp. The strongest peak of energy loss can lie far higher. Over 8 eV ε₁ often grazes zero, so the plasmon can be many eV wide, and another zero could have counted. Its energy hasn't been tested against measurement."], "values": {"unscreened_plasma_energy_of_free_electrons_eV": 3.7, "least_unscreened_plasma_energy_over_polarisations_eV": 3.14, "polarisation_of_plasmon_and_onset": "along b", "lowest_plasmon_eV": 11.85, "interband_onset_eV": null, "reflectance_percent": {"450 nm": 52, "550 nm": 47, "633 nm": 51, "650 nm": 51}, "permittivity_at_633_nm": {"ε1": 1.0, "ε2": 16}, "dip_in_reflectance": {"wavelength_nm": 520, "reflectance_percent": 47}, "interband_ε2": {"0.5 eV": 71, "0.75 eV": 31, "1 eV": 19, "1.25 eV": 17, "1.5 eV": 18, "2 eV": 15, "3 eV": 13, "5 eV": 7.0}, "colour_CIELAB": {"L*": 75, "a*": 3, "b*": -3, "C*": 5}, "sunlight_absorbed_by_an_opaque_piece_percent": 44, "daylight_through_a_10_nm_film_percent": 29, "width_of_hyperbolic_range_eV": 0.0, "absorption_of_a_small_sphere_in_water_um2_per_um3": {"400 to 700 nm": 17, "700 to 1350 nm": 7.0}, "mean_interband_ε2_from_800_to_2500_nm": 26}, "structure": {"cell": {"a": 10.83, "b": 8.453, "c": 5.551}, "sites": [["Sr", "4c", 0, 0.1527, 0.25], ["Ni", "8e", 0.2964, 0, 0], ["In", "4c", 0, 0.5506, 0.25], ["In", "8g", 0.1939, 0.7829, 0.25]], "relaxed_in": "r²SCAN", "starting_structure": "a calculated one from the Alexandria database"}, "ground_state": {"method": "r²SCAN", "program": "dft", "energy_above_hull_meV_per_atom": 77, "magnetic_order": "none"}, "notes_on_the_results": {"notes": ["The free electrons' plasma energy is 3.70 eV (3.7 along a, 4.2 along b and 3.1 along c). The plasmon is given for light polarised along b, where the crystal conducts best. That polarisation's ε₁ first rises through zero at 2.16 eV, but with an ε₂ of 12 that is too damped to count as a plasmon. The lowest zero that is sharp, or has little loss, is the plasmon at 11.85 eV.", "For light polarised along b, the ε₂ of the transitions between bands is already over 1 at 0.3 eV, the lowest energy that is looked at, so no onset is given. A clear window, in which it stays under 1 just above the plasmon, is looked for only where the plasmon lies under 5 eV.", "At 633 nm, by axis, ε is −1.7 + 16i along a, −3.0 + 13i along b and 7.7 + 19i along c. Depending on the polarisation, it reflects 52% along a, 52% along b and 48% along c, a contrast of 4 points.", "The absorption of a small sphere of it in water has no strong, clear peak between 0.5 and 5 eV, but rises to 76 μm² per μm³ by 5 eV. The sphere's plasmon needs ε₁ near −3.5 and a small ε₂.", "From 0.96 eV to 2.38 eV, ε₁ is negative for one polarisation and positive for another, and that is the widest of several such stretches. But to count as hyperbolic it has to be larger in size than ε₂ in both, and no such range is 0.05 eV wide. Within that stretch it comes nearest at 1.25 eV, where ε is −4.7 + 21i along a, −8.2 + 17i along b and 7.9 + 16i along c."]}, "run_times": {"this_property": ["r²SCAN single point with independent-particle optics (12 atoms, 240 k-points, 120-point k-mesh for the optics, 190 bands, k·p interpolation between the k-points): 2.8 min on 4 vCPUs (Intel Xeon)."]}}